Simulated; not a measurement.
{"formula": "SrAuSi3", "space_group": "I4mm", "property": "phonon-limited electrical resistivity", "method": {"name": "Harmonic phonons and their coupling to the electrons by linear response in r²SCAN, without spin–orbit coupling, and then the Boltzmann equation, whose result our own script scales to the converged plasma energy", "program": "dft", "known_error": "In our tests it gave 0.35 to 1.6 times the measured resistivities of 37 compounds, and typically 0.85 times."}, "notes": ["The mesh of phonons stands for a supercell 13 Å wide. The electrons' smearing of 0.4 eV, with which the phonons were calculated, can hide a weak charge-density wave. For the sums over the Fermi surface, the phonons and their coupling were interpolated onto a much denser mesh.", "The resistivity that is given without an axis is the inverse of the conductivity's mean over directions, the mean free path is a mean too, and the plasma energy a root mean square.", "Spin–orbit coupling is left out, which may matter with Au.", "In our tests on 20 superconductors, λ in r²SCAN was typically 1.5 times the value inferred from experiment."], "structure": {"cell": {"a": 4.42, "c": 9.936}, "sites": [["Sr", "2a", 0, 0, 0], ["Au", "2a", 0, 0, 0.3656], ["Si", "2a", 0, 0, 0.6195], ["Si", "4b", 0, 0.5, 0.2431]], "relaxed_in": "r²SCAN", "starting_structure": "a calculated one from the Materials Project"}, "values": {"resistivity_300K_microohm_cm": 23, "resistivity_by_axis_300K_microohm_cm": {"a": 17, "c": 78}, "resistivity_rise_300K_percent_per_K": 0.38, "resistivity_77K_microohm_cm": 3.1, "resistivity_of_8nm_wire_along_best_of_three_axes_300K_microohm_cm": 28, "current_weighted_mean_free_path_300K_nm": 8.3, "drude_lifetime_300K_fs": 8.0, "electronic_thermal_conductivity_by_wiedemann_franz_300K_W_per_m_K": 32, "plasma_energy_eV": 5.1, "plasma_energy_by_axis_eV": {"a": 6.0, "c": 2.5}, "root_mean_square_fermi_speed_1e6_m_per_s": 0.9, "states_of_both_spins_at_fermi_level_per_eV_per_atom": 0.24, "electron_phonon_coupling_lambda": 0.5, "transport_electron_phonon_coupling": 0.54, "phonon_energy_below_which_half_of_the_transport_coupling_lies_meV": 18, "phonon_energy_below_which_half_of_the_resistivity_at_77K_lies_meV": 14}, "ground_state": {"method": "r²SCAN", "program": "dft", "energy_above_hull_meV_per_atom": 77, "magnetic_order": "none"}, "notes_on_the_results": {"notes": ["In μΩ cm, the resistivity is 1207 times the transport coupling, λ_tr, over the square of the plasma energy in eV, times 0.93 for how fully 300 K excites the phonons, and times 1.00 for the rest: the current favours the states that scatter least, and the bands change within kT of the Fermi level. The rise with temperature and the value at 77 K are by Ziman's formula, which at 77 K lay 10 to 80% above the full Boltzmann equation in our tests.", "The wire is a square one along a, the best of three directions at right angles, whose walls scatter every electron diffusely. Wires in other directions may differ: in our two tests on cubic metals, they gave up to 7% more in NiAl, and about twice as much in ReO₃.", "The mean free path isn't scaled to the converged plasma energy, and its convergence with the mesh for the Fermi surface wasn't checked. With an eighth of the points on the mesh for the Fermi surface, the resistivity comes out 1% lower, and the wire's differs by under 1%. The full mesh's density of states is within 3% of the converged one. The phonons' own mesh wasn't refined. At q = (0.5, 0, 0.5) in the reciprocal axes of the cell that is given, where a distortion would double the primitive cell, the phonons are merely interpolated, so an instability there could be missed."]}, "run_times": {"this_property": ["r²SCAN single point, 2 runs (5 atoms): 4 s (5×5×5 k-mesh) and 28 s (972 k-points) on 4 vCPUs.", "r²SCAN relaxation (5 atoms, 400 k-points, 2 steps): 7 s on 4 vCPUs (Intel Xeon 6975P-C).", "r²SCAN DFPT electron–phonon coupling with its ground state, Boltzmann resistivity and Eliashberg equations (5 atoms, 432 k-points, 16-point q-mesh, 8,192-point fine k- and q-mesh): 23 min on 16 vCPUs (AMD EPYC).", "Together these used 6.2 vCPU-hours."]}}